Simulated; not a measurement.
{"formula": "Mg3Rh2AuIn3", "space_group": "P-62m", "property": "orbital make-up of the electronic states", "method": {"name": "r²SCAN, with Löwdin's projections of the states", "program": "our DFT code", "known_error": "In our tests on 61 crystals, our DFT code and VASP agreed within 0.05 eV on a centre and 1 point on a share nine times in ten, but another choice of orbitals often changes a share by 10 to 60% of itself, and typically moves a centre by 0.1 eV, or by 0.3 for an early metal's d and 0.7 for a metal's p."}, "notes": ["Our DFT code projects the states on free atoms' orbitals, made orthogonal by Löwdin's method, and our own script averages over energy, so counts and shares are approximate.", "A shell's centre is the mean energy of the middle 80% of its filled states, over all its element's atoms, and its marks are the means around their 10% and 90% points. Its count includes its share of the bonds, so a formally empty shell has one too.", "Energies are from the Fermi level, and states are counted down to −12 eV, or −17 for In 5s and In 5p. A shell may have gaps between its marks, so its centre is a mean and needn't be a level. Weight in a distant band can pull a mark far out, and the centre too.", "Densities of states are of both spins, and are converged to about 5%, except beside narrow peaks and in dips. Those at the Fermi level are averaged over about 0.1 eV, so beside a steep edge they take in its tail.", "The rest of the states lies in shells that aren't named, such as most elements' outer s, or in no orbital, as between the atoms. Most metals' empty p shells aren't projected on, so their neighbours' counts and shares take in part of that weight.", "These states are calculated without spin–orbit coupling, which would split Au 5d and In 5p."], "structure": {"cell": {"a": 7.624, "c": 3.228}, "sites": [["Mg", "3f", 0.2853, 0, 0], ["Rh", "2c", "1/3", "2/3", 0], ["Au", "1b", 0, 0, 0.5], ["In", "3g", 0.6133, 0, 0.5]], "relaxed_in": "r²SCAN", "starting_structure": "a calculated one from the Alexandria database"}, "values": {"filled_shells": {"Rh 4d": {"electrons_per_atom": 8.6, "centre_eV": -2.16, "lower_mark_eV": -3.6, "upper_mark_eV": -1.0}, "Au 5d": {"electrons_per_atom": 9.7, "centre_eV": -5.42, "lower_mark_eV": -6.2, "upper_mark_eV": -4.3}, "In 5s": {"electrons_per_atom": 1.3, "centre_eV": -6.07, "lower_mark_eV": -8.4, "upper_mark_eV": -2.1}, "In 5p": {"electrons_per_atom": 2.6, "centre_eV": -3.21, "lower_mark_eV": -6.7, "upper_mark_eV": -0.5}}, "states_at_the_fermi_level_per_eV_per_atom": 0.44, "mean_states_per_eV_per_atom_in_ranges_from_the_fermi_level": {"−1.5 to 0 eV": 0.52, "−0.3 to 0 eV": 0.43, "0 to 0.3 eV": 0.41, "0 to 1.5 eV": 0.28}, "shares_at_the_fermi_level_percent": {"In 5p": 38, "Rh 4d": 35, "In 5s": 6, "Au 5d": 1, "the rest": 20}, "states_at_the_fermi_level_per_eV_per_atom_of_its_element": {"Rh 4d": 0.69, "Au 5d": 0.048, "In 5s": 0.076, "In 5p": 0.49}}, "ground_state": {"method": "r²SCAN", "program": "our DFT code", "energy_above_hull_meV_per_atom": 58, "magnetic_order": "none"}, "notes_on_the_results": {"notes": ["Within 1.5 eV of the Fermi level the density of states, per eV and atom and averaged over about 0.1 eV, is highest (1.02) at the lower end of that range. Within 1.5 eV of the Fermi level it is lowest (0.17) at +1.05 eV."]}, "run_times": {"this_property": ["Our DFT code, r²SCAN single point with density of states (9 atoms, 396 k-points, 2,000-point k-mesh for the density of states): 21 s on 16 vCPUs (AMD EPYC)."]}}